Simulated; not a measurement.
{"material": "amorphous SiO₂/largely crystalline HfO₂ with an oxide layer of 50% La and 50% Th", "family": "dipole layers between amorphous silica and largely crystalline hafnia", "design": {"dopant": "Th", "codopant": "La", "share": 50}, "added_cations_1e14_per_cm2": {"La": 3.63, "Th": 3.63}, "method": "Learned potentials made this structure. NEP89 quenched the two films, and PET-MAD relaxed them, and then, with every mass set to 25 u, melted the middle of the stack at 5000 K, held it at 3200 K for 4.5 ps, cooled it to 1400 K in 9 ps and then to 100 K, and relaxed it. r²SCAN at 500 eV (PAW, Γ point, dipole correction) then relaxed it for up to 12 steps, towards 0.12 eV/Å. Atoms tagged 0 stayed where the potentials put them, and those tagged 2 moved as one body. The undoped stacks' and crystalline oxides' values were calculated beforehand in the DFT code, with the same PAW files. A threshold shift is the vacuum step of a blank, which is the same stack with a layer of HfO₂, less this stack's.", "check_against_measurements": "This method missed its check: for six elements, differences between mean shifts were 0.32 V off, where 0.25 was allowed and predicting no change gives 0.44. That supports a large change's direction, and not its size. The other quantities are unchecked. No measured shift was compared for Th.", "limits": "There is no silicon channel, gate metal or fixed charge, and the layer was put at the interface by hand. The potentials have no explicit long-range electrostatics. PET-MAD's energies favour large dipoles more than r²SCAN's do, so it probably exaggerates differences between layers. The slab's free faces can set its gap. The melt's height is fixed by an assumed volume for each oxide, which the added thickness mostly repeats.", "note": "This is one small glass. Its step scatters from glass to glass by 0.6 to 1.2 V, depending on the layer, so only the mean of many is a prediction. A state's shares are as the DFT code divides it among the atoms, and another division would give other shares.", "zero_of_the_shifts": "The blank only adds HfO₂ to HfO₂, which should shift nothing, yet its vacuum step lies 0.26 ± 0.05 V from that of the stack with no layer, for an unknown cause. So the zero of these shifts is unsure by about that much, and those from the blank were mostly more negative than the measured ones.", "threshold_shift_of_all_cells_V": {"mean": -0.472, "standard_error": 0.069, "cells": 128, "mean_from_the_stack_with_no_layer": -0.207}, "r2SCAN": {"vacuum_step_hafnia_less_silica_eV": -0.98, "slab_gap_eV": 4.546, "highest_filled_state_shares": {"Si": 0.01, "O": 0.94, "Hf": 0.02, "La": 0.01, "Th": 0.02}, "lowest_empty_state_shares": {"Si": 0.0, "O": 0.39, "Hf": 0.61, "La": 0.0, "Th": 0.0}, "threshold_shift_V": -0.995, "largest_force_left_eV_per_angstrom": 1.0, "dopants": {"La": {"effective_coordination_number": 5.09, "oxygen_bond_angstrom": 2.413, "share_of_its_oxygens_on_Si": 0.52, "share_of_its_oxygens_on_Hf": 0.48}, "Th": {"effective_coordination_number": 6.01, "oxygen_bond_angstrom": 2.353, "share_of_its_oxygens_on_Si": 0.33, "share_of_its_oxygens_on_Hf": 0.61}}, "Si_O_Si_bridges": 42, "oxygens_on_one_Si": 13, "O_O_bonds": 0}, "structure_from_the_learned_potentials": {"cell_angstrom": [10.5, 10.5, 30.0], "elements": "Si Si O O O Si O Si Si O O Si O O Si O O O O O O Si O O Si Si Si Si O O O Si O O O O Si O Si O O O O O Si O O O Si O O Si O Si O O Si O O O Si O Si O O O O O Si O Si O O O O Hf O Hf O Hf O O Hf O Hf Hf O O Hf O O O Hf O Hf O Hf O O O Hf O Hf O Hf Hf O Hf O O O O O O O O O O O O Hf O O O O Hf Hf O O Hf O O O Hf Hf Hf O Hf O O Hf O O O La O O O O O Th O O Th O La Th O O O Th O O O La La", "tags": "0110110001000111101101101011110110011101111111001001001110100000110001002121111122221222211212122111112211122121112121212212121212222122211122111111111111111111111111", "positions_angstrom": [[5.265, 9.789, 6.404], [7.495, 5.764, 9.436], [0.021, 9.294, 12.172], [4.364, 3.748, 6.809], [8.474, 5.09, 10.505], [9.558, 6.45, 12.531], [2.082, 4.79, 7.46], [4.171, 7.804, 8.418], [0.012, 1.104, 7.131], [4.769, 9.988, 14.779], [4.382, 6.175, 8.137], [0.307, 8.926, 6.14], [2.952, 1.602, 7.614], [7.588, 3.688, 14.829], [9.109, 8.988, 11.448], [8.488, 2.294, 12.803], [5.953, 5.892, 12.932], [5.263, 8.869, 7.782], [10.394, 3.377, 11.354], [2.108, 9.657, 16.829], [6.665, 4.502, 8.93], [5.554, 7.28, 13.748], [1.786, 2.94, 9.331], [0.81, 10.486, 6.243], [0.74, 9.96, 15.968], [8.231, 9.89, 6.377], [7.482, 1.383, 11.849], [5.426, 5.582, 11.399], [0.005, 7.137, 13.64], [6.023, 1.162, 12.441], [0.596, 0.721, 8.629], [6.319, 9.634, 15.15], [8.487, 7.635, 12.121], [3.448, 6.298, 5.768], [4.139, 8.991, 5.478], [7.424, 0.263, 14.955], [3.599, 7.677, 11.491], [7.34, 2.222, 10.429], [2.056, 1.378, 8.947], [8.332, 10.467, 11.511], [9.296, 8.496, 9.907], [9.923, 9.254, 16.642], [6.33, 6.495, 10.354], [2.283, 7.495, 14.357], [10.049, 4.67, 10.523], [6.074, 9.401, 16.768], [1.498, 8.148, 5.349], [10.365, 4.466, 8.936], [8.786, 3.635, 13.746], [6.758, 9.815, 5.718], [2.825, 8.132, 7.559], [6.211, 3.216, 9.81], [8.307, 6.558, 8.229], [2.994, 7.885, 5.952], [3.93, 8.194, 9.98], [2.528, 0.711, 10.327], [1.154, 8.304, 13.376], [8.932, 0.849, 6.768], [6.715, 8.255, 14.323], [9.318, 9.075, 5.45], [3.603, 5.219, 7.029], [0.397, 2.699, 7.021], [4.455, 2.186, 7.416], [5.073, 0.924, 6.579], [3.863, 6.07, 11.397], [0.086, 6.01, 11.314], [5.297, 2.321, 8.815], [10.45, 8.149, 7.558], [1.056, 3.74, 8.13], [2.23, 8.321, 12.04], [9.045, 8.014, 8.388], [8.076, 9.159, 7.81], [2.204, 5.671, 24.592], [8.318, 7.025, 17.448], [9.2, 5.671, 24.588], [2.871, 6.291, 15.681], [4.727, 8.176, 12.61], [3.963, 5.65, 20.509], [2.366, 6.983, 20.213], [9.36, 8.439, 18.558], [9.193, 2.861, 24.648], [2.198, 0.42, 24.598], [0.451, 1.712, 24.226], [0.454, 0.459, 22.642], [9.129, 3.147, 19.515], [9.206, 9.55, 23.128], [9.204, 0.422, 24.599], [0.45, 3.185, 22.839], [3.952, 6.961, 24.224], [5.893, 2.205, 16.94], [3.333, 7.164, 17.461], [5.701, 8.11, 24.651], [5.769, 3.366, 18.651], [5.697, 0.42, 24.584], [2.196, 8.41, 18.699], [7.459, 0.453, 22.641], [2.202, 4.298, 23.12], [9.22, 1.696, 20.923], [2.101, 4.54, 20.94], [0.29, 1.959, 19.038], [7.641, 0.382, 20.494], [7.511, 4.626, 19.018], [9.197, 4.296, 23.122], [7.438, 5.707, 22.642], [0.466, 5.972, 20.37], [3.904, 0.334, 20.511], [9.09, 3.288, 17.394], [5.694, 4.3, 23.124], [2.204, 2.863, 24.648], [9.243, 9.693, 21.015], [2.202, 8.113, 24.65], [5.704, 4.474, 20.997], [2.205, 9.711, 20.995], [5.773, 10.093, 20.977], [7.456, 8.431, 22.839], [7.328, 2.071, 19.311], [5.697, 5.668, 24.602], [0.528, 9.574, 19.064], [3.94, 0.451, 22.636], [9.224, 4.585, 21.01], [5.702, 9.542, 23.121], [5.694, 2.861, 24.648], [0.472, 7.044, 18.433], [3.953, 8.427, 22.831], [3.346, 4.522, 14.804], [3.946, 1.711, 24.218], [2.058, 3.113, 19.173], [3.949, 3.175, 22.823], [4.598, 1.689, 19.171], [7.451, 6.96, 24.226], [0.454, 8.431, 22.829], [0.456, 5.708, 22.637], [7.444, 3.181, 22.829], [0.46, 0.503, 20.525], [0.454, 6.964, 24.22], [2.203, 9.549, 23.122], [3.956, 5.704, 22.64], [7.385, 5.856, 20.551], [3.821, 9.625, 18.862], [1.268, 5.144, 16.252], [7.447, 1.714, 24.22], [9.207, 8.111, 24.651], [2.592, 2.375, 17.361], [5.474, 3.984, 11.086], [3.928, 0.502, 12.905], [0.365, 1.046, 15.926], [2.287, 1.702, 20.545], [3.864, 4.293, 19.056], [10.144, 3.526, 14.596], [9.055, 7.024, 20.179], [4.161, 0.583, 16.975], [8.799, 5.158, 13.133], [5.583, 4.779, 17.098], [1.731, 2.845, 15.186], [8.055, 9.986, 18.693], [5.83, 7.173, 17.488], [5.428, 3.706, 15.183], [3.946, 1.909, 15.004], [0.349, 4.511, 18.972], [5.652, 6.789, 19.869], [9.704, 5.297, 16.875], [1.968, 1.747, 13.178], [4.895, 6.697, 15.118], [1.042, 9.609, 14.387], [8.5, 1.018, 16.77], [0.499, 1.256, 11.611]]}, "structure_after_r2SCAN": {"cell_angstrom": [10.5, 10.5, 30.0], "elements": "Si Si O O O Si O Si Si O O Si O O Si O O O O O O Si O O Si Si Si Si O O O Si O O O O Si O Si O O O O O Si O O O Si O O Si O Si O O Si O O O Si O Si O O O O O Si O Si O O O O Hf O Hf O Hf O O Hf O Hf Hf O O Hf O O O Hf O Hf O Hf O O O Hf O Hf O Hf Hf O Hf O O O O O O O O O O O O Hf O O O O Hf Hf O O Hf O O O Hf Hf Hf O Hf O O Hf O O O La O O O O O Th O O Th O La Th O O O Th O O O La La", "tags": "0110110001000111101101101011110110011101111111001001001110100000110001002121111122221222211212122111112211122121112121212212121212222122211122111111111111111111111111", "positions_angstrom": [[5.265, 9.789, 6.404], [7.501, 5.771, 9.428], [0.167, 9.674, 11.902], [4.364, 3.748, 6.809], [8.506, 5.191, 10.526], [9.902, 6.566, 12.489], [2.082, 4.79, 7.46], [4.171, 7.804, 8.418], [0.012, 1.104, 7.131], [5.45, 9.772, 14.548], [4.382, 6.175, 8.137], [0.307, 8.926, 6.14], [2.952, 1.602, 7.614], [8.369, 3.684, 14.683], [9.287, 9.115, 11.359], [8.382, 2.316, 12.651], [6.104, 5.618, 12.94], [5.263, 8.869, 7.782], [10.169, 3.491, 11.501], [2.989, 9.217, 16.64], [6.665, 4.502, 8.93], [5.813, 7.043, 13.752], [1.75, 2.937, 9.357], [0.81, 10.486, 6.243], [1.568, 9.554, 15.909], [8.231, 9.89, 6.377], [7.564, 1.359, 11.614], [5.55, 5.412, 11.404], [0.409, 7.18, 13.582], [6.081, 1.181, 12.149], [0.596, 0.721, 8.629], [7.001, 9.361, 14.812], [8.832, 7.742, 12.165], [3.448, 6.298, 5.768], [4.139, 8.991, 5.478], [8.143, -0.082, 14.519], [3.823, 7.472, 11.464], [7.51, 2.196, 10.188], [2.056, 1.378, 8.947], [8.29, 10.429, 11.322], [9.344, 8.455, 9.875], [10.777, 8.757, 16.481], [6.358, 6.451, 10.4], [2.83, 6.876, 14.296], [10.058, 4.746, 10.504], [6.949, 9.24, 16.462], [1.498, 8.148, 5.349], [10.365, 4.466, 8.936], [9.338, 3.526, 13.279], [6.758, 9.815, 5.718], [2.825, 8.132, 7.559], [6.297, 3.16, 9.744], [8.307, 6.558, 8.229], [2.994, 7.885, 5.952], [4.064, 8.121, 10.0], [2.622, 0.721, 10.285], [1.837, 7.864, 13.535], [8.932, 0.849, 6.768], [7.156, 7.866, 14.146], [9.318, 9.075, 5.45], [3.603, 5.219, 7.029], [0.397, 2.699, 7.021], [4.455, 2.186, 7.416], [5.073, 0.924, 6.579], [3.982, 5.865, 11.366], [0.275, 6.056, 11.175], [5.297, 2.321, 8.815], [10.45, 8.149, 7.558], [1.056, 3.74, 8.13], [2.448, 8.083, 12.018], [9.045, 8.014, 8.388], [8.076, 9.159, 7.81], [3.246, 5.133, 24.295], [9.028, 6.672, 17.392], [10.242, 5.133, 24.292], [3.263, 5.879, 15.902], [4.959, 7.914, 12.597], [4.965, 5.217, 20.224], [3.35, 6.511, 20.172], [10.305, 7.986, 18.475], [10.235, 2.324, 24.351], [3.241, -0.118, 24.301], [1.493, 1.174, 23.929], [1.497, -0.079, 22.346], [10.197, 2.67, 19.178], [10.249, 9.012, 22.832], [10.247, -0.116, 24.303], [1.492, 2.647, 22.543], [4.994, 6.423, 23.928], [6.673, 1.885, 16.635], [4.163, 6.624, 17.57], [6.744, 7.573, 24.355], [6.779, 2.995, 18.392], [6.74, -0.118, 24.288], [3.126, 8.01, 18.726], [8.502, -0.084, 22.345], [3.245, 3.76, 22.824], [10.207, 1.225, 20.618], [3.222, 4.02, 20.708], [1.347, 1.512, 18.812], [8.625, -0.056, 20.2], [8.646, 4.176, 18.66], [10.24, 3.758, 22.826], [8.48, 5.169, 22.345], [1.468, 5.477, 20.127], [4.952, -0.12, 20.218], [10.045, 2.71, 17.04], [6.737, 3.762, 22.828], [3.246, 2.325, 24.352], [10.222, 9.183, 20.681], [3.244, 7.575, 24.354], [6.76, 3.943, 20.638], [3.251, 9.179, 20.678], [6.792, 9.608, 20.688], [8.499, 7.893, 22.543], [8.313, 1.622, 18.981], [6.739, 5.131, 24.306], [1.475, 9.218, 18.81], [4.982, -0.086, 22.34], [10.212, 4.059, 20.724], [6.745, 9.004, 22.824], [6.737, 2.323, 24.352], [1.495, 6.71, 18.39], [4.995, 7.889, 22.535], [3.976, 4.195, 15.241], [4.989, 1.173, 23.921], [3.1, 2.663, 19.023], [4.991, 2.637, 22.527], [5.543, 1.329, 18.951], [8.493, 6.422, 23.93], [1.497, 7.893, 22.533], [1.499, 5.17, 22.34], [8.487, 2.643, 22.533], [1.457, 0.09, 20.263], [1.497, 6.426, 23.923], [3.246, 9.011, 22.826], [4.998, 5.166, 22.344], [8.413, 5.372, 20.252], [4.848, 9.181, 18.566], [1.506, 4.809, 15.991], [8.49, 1.176, 23.924], [10.249, 7.573, 24.355], [3.428, 1.963, 17.167], [5.62, 3.833, 11.088], [4.195, 0.241, 12.77], [1.138, 0.619, 15.88], [3.289, 1.184, 20.363], [4.88, 3.913, 18.706], [10.674, 2.908, 13.979], [10.056, 6.529, 20.018], [4.924, 0.264, 16.723], [9.292, 5.222, 13.168], [6.848, 4.492, 16.813], [2.197, 2.584, 15.211], [8.94, 9.502, 18.447], [6.543, 7.029, 17.336], [6.087, 3.371, 14.96], [4.548, 1.665, 14.819], [1.467, 3.998, 18.805], [6.663, 6.335, 19.663], [9.729, 4.742, 16.402], [2.483, 1.635, 13.186], [5.25, 6.565, 15.18], [1.873, 9.295, 14.287], [9.191, 0.442, 16.501], [0.77, 1.341, 11.796]]}, "run_times": ["melt and quench of 2 cells with the learned potential PET-MAD, 64 runs (166 atoms): 2,621 to 6,286 s each on 4 vCPUs (AMD EPYC, Intel Xeon).", "r²SCAN relaxation, 128 runs (166 atoms): 142 to 2,035 s each on 16 vCPUs (AMD EPYC, Intel Xeon).", "HSE06 single point, 4 runs (166 atoms): 445 to 639 s each on 16 vCPUs (AMD EPYC)."]}